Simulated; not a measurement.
{"formula": "Ac2HgO4", "space_group": "C2/m", "property": "band gap", "method": {"name": "HSE06, without phonons or spin–orbit coupling, but for the values that name the coupling", "program": "dft", "known_error": "In our tests on 150 semiconductors to which it gave 1 to 4 eV, HSE06 missed the measured gap by 0.3 eV on average, and was up to about 1 eV too narrow in ionic ones."}, "notes": ["HSE06's band edges were sought on its k-mesh, at points where the ground state's bands lie at or near their edges, and where its own levels pointed to a narrower gap. So a place that symmetry doesn't fix is usually taken from those bands, and is only rough.", "The change that spin–orbit coupling makes to the gap is from HSE06 made self-consistent with it.", "In our tests on 16 gaps under 4 eV, HSE06 with the coupling was 0.2 eV narrower than measured on average, and it can be 1 eV narrower in an ionic crystal.", "Coordinates of k are in the reciprocal axes of the conventional cell."], "values": {"band_gap_eV": 3.54, "gap_type": "indirect", "valence_top_at": "near k = (1, 0.39, 0)", "conduction_bottom_at": "Γ", "least_direct_gap_eV": 3.78, "least_direct_gap_at": "Γ", "band_gap_with_spin_orbit_eV": 3.46, "least_direct_gap_with_spin_orbit_eV": 3.7}, "structure": {"cell": {"a": 14.458, "b": 4.087, "c": 10.606, "beta": 119.13}, "sites": [["Hg", "4i", 0.118, 0, 0.1628], ["Ac", "4i", 0.1592, 0, 0.798], ["Ac", "4i", 0.3805, 0, 0.5468], ["O", "4i", 0.0384, 0, 0.2707], ["O", "4i", 0.2044, 0, 0.0646], ["O", "4i", 0.2228, 0, 0.606], ["O", "4i", 0.4203, 0, 0.3446]], "relaxed_in": "r²SCAN", "starting_structure": "a calculated one from the Alexandria database"}, "ground_state": {"method": "r²SCAN", "program": "dft", "energy_above_hull_meV_per_atom": 0, "band_gap_eV": 2.56, "band_gap_with_spin_orbit_eV": 2.48, "magnetic_order": "none"}, "run_times": {"this_property": ["HSE06 single point with band energies, 2 runs (14 atoms): 20 s (24 k-points, bands at 1 k-point) and 34 s (36 k-points, bands at 4 k-points) on 32 vCPUs (Intel Xeon).", "HSE06+SOC single point with band energies (14 atoms, 24 k-points, bands at 1 k-point): 60 min on 32 vCPUs (Intel Xeon).", "Together these used 33 vCPU-hours."]}}